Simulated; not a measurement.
{"formula": "Pd2RhS4", "space_group": "Imma", "property": "relaxed structure and formation energy", "method": {"name": "r²SCAN", "program": "dft", "known_error": "On compounds other than oxides and halides in our tests, it missed measured formation enthalpies by 0.06 eV per atom and volumes by 1.6% on average. Its competing phases and elements may have used any of our builds. Put on one zero, their energies agreed within 0.13 meV per atom in nine of ten, but about one magnetic run in fifty ended in another state."}, "notes": ["A learned potential took the relaxation's first steps, and DFT finished it. No distortion of lower symmetry was looked for, except any that an order of spins or orbitals brings, so the crystal may be unstable against one.", "The hull is built from a list of measured and predicted phases of these elements, in the same method. Most of those were relaxed by a learned potential and then loosely by DFT, which in a few left the potential's cell as it was.", "In our tests the cohesive energies of 22 transition metals missed by 0.4 eV per atom on average, and a compound carries its elements' errors in proportion.", "The states at the Fermi level are averaged over about 0.1 eV.", "A label such as Pd1 counts that element's sites, in the structure's order.", "The formation energy is relative to fcc Pd (ferromagnetic in r²SCAN, unlike the real metal; the moments lower that metal by about 10 meV per Pd atom), fcc Rh and orthorhombic S₈.", "Our list of phases has no other structure of this formula, so none was compared."], "structure": {"cell": {"a": 7.02, "b": 7.088, "c": 9.959}, "sites": [["Pd", "4a", 0, 0, 0], ["Pd", "4e", 0, 0.25, 0.6268], ["Rh", "4c", 0.25, 0.25, 0.25], ["S", "8h", 0, 0.0256, 0.2413], ["S", "8i", 0.2322, 0.25, 0.0122]], "relaxed_in": "r²SCAN", "before_relaxation": {"source": "a guess, made by putting other elements into another crystal's structure, and relaxing or resizing it with learned potentials", "space_group": "Imma", "cell": {"a": 7.057, "b": 7.059, "c": 9.982}, "sites": [["Pd", "4a", 0, 0, 0], ["Pd", "4e", 0, 0.25, 0.6238], ["Rh", "4c", 0.25, 0.25, 0.25], ["S", "8h", 0, 0.0247, 0.2408], ["S", "8i", 0.2316, 0.25, 0.0122]]}}, "values": {"formation_energy_eV_per_atom": -0.441, "energy_above_hull_meV_per_atom": 69, "cohesive_energy_eV_per_atom": 4.08, "band_gap_eV": 0.0, "states_at_fermi_level_per_eV_per_atom": 0.57, "unenhanced_sommerfeld_coefficient_mJ_per_K2_per_mol_of_atoms": 1.34, "density_g_per_cm3": 5.95, "volume_Å3_per_atom": 17.7, "magnetic_order": "none", "dimensions_of_bonding": 3, "is_polar": false, "nearest_neighbours_Å": {"Pd–S": 2.34, "Rh–S": 2.37}, "neighbours": {"Pd1": "6 S at 2.41 Å [PdS₆ octahedron, angles 84 to 96°]", "Pd2": "4 S (2 at 2.34 and 2 at 2.35 Å) [PdS₄ tetrahedron]", "Rh": "6 S at 2.37 Å [RhS₆ octahedron, angles 84 to 96°]", "S1": "2 Pd at 2.35 and 2.41 Å and 2 Rh at 2.37 Å", "S2": "3 Pd (1 at 2.34 and 2 at 2.41 Å) and 1 Rh at 2.37 Å"}, "shortest_distances_of_other_pairs_Å": {"Rh–Rh": 3.51, "Pd–Rh": 3.52, "Pd–Pd": 3.54}, "lowest_mixture_of_other_formulas": [{"formula": "PdS", "space_group": "P4_2/m", "share_of_atoms": 0.571, "formation_energy_eV_per_atom": -0.467, "structure_is_from": "the Materials Project"}, {"formula": "RhS2", "space_group": "Pnma", "share_of_atoms": 0.429, "formation_energy_eV_per_atom": -0.568, "structure_is_by_analogy": true}], "energy_above_that_mixture_meV_per_atom": 69}, "notes_on_the_results": {"notes": ["Through its 6 S, Pd1 shares edges with 2 Pd and 4 Rh, and corners with 6 Pd (Pd–S–Pd 120 to 121°). Through its 4 S, Pd2 shares corners with 6 Pd (Pd–S–Pd 120 to 121°) and 6 Rh. Through its 6 S, Rh shares edges with 4 Pd and 2 Rh, and corners with 6 Pd.", "The relaxed crystal is itself among the listed phases, one built by analogy with a form of Ni₂RhS₄.", "No lower state came from starting with parallel or opposed spins."]}, "run_times": {"relaxation_and_ground_state": ["The learned potential PET-MAD, first guess at the structure, which DFT may not use (14 atoms): 11 s on 4 vCPUs (AMD EPYC).", "r²SCAN single point, 7 runs (14 atoms): from 10 s (128 k-points, light settings) to 30 s (5×5×5 k-mesh, spin-polarised, light settings) on 4 vCPUs, summing to 2.2 min.", "r²SCAN single point, 5 runs: from 9 s (14 atoms, 7×7×7 k-mesh) to 21 s (28 atoms, 64 k-points, spin-polarised, light settings) on 16 vCPUs (AMD EPYC), summing to 74 s.", "r²SCAN relaxation (14 atoms, 180 k-points, 5 steps): 8 s on 16 vCPUs (AMD EPYC).", "r²SCAN single point with band energies (14 atoms, 192 k-points, bands at 176 k-points): 16 s on 16 vCPUs (AMD EPYC).", "Together these used 36 vCPU-minutes."]}}